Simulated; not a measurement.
{"formula": "La5Ru3Ge2", "space_group": "I2_13", "property": "optical response and colour of a metal", "method": {"name": "r²SCAN", "program": "dft", "known_error": "In our tests on 21 metals, its reflectance near 633 nm missed the measured one by 4 percentage points in the median, but by 19 to 28 in copper, TiN and AuAl₂, and in an earlier test by 38 in VN."}, "notes": ["The spectrum is that of independent particles, without local fields or spin–orbit coupling. The free electrons' damping isn't calculated, but taken as 0.1 eV. The transitions between bands are smeared by 0.1 eV, and their lifetimes, which would smooth peaks and dips, are left out.", "A reflectance is a flat surface's at normal incidence, and the colour is that of its mirror reflection in daylight. They and ε are means over polarisations. The film is free-standing and has that mean ε, and the sunlight is AM1.5G. The sphere is far smaller than the wavelength, and a value for a range is a mean over photon energy.", "r²SCAN misplaces the f levels of La, so the transitions from or to them are unreliable.", "The lowest plasmon is taken as the first energy at which ε₁ rises through zero with an ε₂ under 2, or under 5 if that zero is sharp. The strongest peak of energy loss can lie far higher. Over 8 eV ε₁ often grazes zero, so the plasmon can be many eV wide, and another zero could have counted. Its energy hasn't been tested against measurement."], "structure": {"cell": {"a": 9.89}, "sites": [["La", "8a", 0.1084, 0.1084, 0.1084], ["La", "12b", 0.4484, 0, 0.25], ["Ru", "12b", 0.8651, 0, 0.25], ["Ge", "8a", 0.2963, 0.2963, 0.2963]], "relaxed_in": "r²SCAN", "starting_structure": "a guess, made by putting other elements into another crystal's structure, and relaxing or resizing it with learned potentials"}, "values": {"unscreened_plasma_energy_of_free_electrons_eV": 1.7, "lowest_plasmon_eV": 11.51, "interband_onset_eV": null, "reflectance_percent": {"450 nm": 51, "550 nm": 55, "633 nm": 56, "650 nm": 55}, "permittivity_at_633_nm": {"ε1": 5.6, "ε2": 27}, "interband_ε2": {"0.5 eV": 55, "0.75 eV": 34, "1 eV": 32, "1.25 eV": 29, "1.5 eV": 26, "2 eV": 27, "3 eV": 17, "5 eV": 9.2}, "colour_CIELAB": {"L*": 79, "a*": 0, "b*": 3, "C*": 3}, "sunlight_absorbed_by_an_opaque_piece_percent": 45, "daylight_through_a_10_nm_film_percent": 19, "absorption_of_a_small_sphere_in_water_um2_per_um3": {"400 to 700 nm": 12, "700 to 1350 nm": 4.2}, "mean_interband_ε2_from_800_to_2500_nm": 33}, "ground_state": {"method": "r²SCAN", "program": "dft", "energy_above_hull_meV_per_atom": 9, "magnetic_order": "none"}, "notes_on_the_results": {"notes": ["The mean ε₁ first rises through zero at 0.32 eV, but with an ε₂ of 77 that is too damped to count as a plasmon. The lowest zero that is sharp, or has little loss, is the plasmon at 11.51 eV.", "The mean ε₂ of the transitions between bands is already over 1 at 0.3 eV, the lowest energy that is looked at, so no onset is given. A clear window, in which it stays under 1 just above the plasmon, is looked for only where the plasmon lies under 5 eV.", "The absorption of a small sphere of it in water has no strong, clear peak between 0.5 and 5 eV, but rises to 58 μm² per μm³ by 5 eV. The sphere's plasmon needs ε₁ near −3.5 and a small ε₂."]}, "run_times": {"this_property": ["r²SCAN single point with independent-particle optics (20 atoms, 5×5×5 k-mesh, 416 bands, k·p interpolation between the k-points): 4.4 min on 4 vCPUs (AMD EPYC)."]}}